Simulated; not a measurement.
{"formula": "TaMoPt2", "space_group": "I4/mmm", "property": "orbital make-up of the electronic states", "method": {"name": "r²SCAN, with Löwdin's projections of the states", "program": "our DFT code", "known_error": "In our tests on 61 crystals, our DFT code and VASP agreed within 0.05 eV on a centre and 1 point on a share nine times in ten, but another choice of orbitals often changes a share by 10 to 60% of itself, and typically moves a centre by 0.1 eV, or by 0.3 for an early metal's d and 0.7 for a metal's p."}, "notes": ["Our DFT code projects the states on free atoms' orbitals, made orthogonal by Löwdin's method, and our own script averages over energy, so counts and shares are approximate.", "A shell's centre is the mean energy of the middle 80% of its filled states, over all its element's atoms, and its marks are the means around their 10% and 90% points. Its count includes its share of the bonds, so a formally empty shell has one too.", "Energies are from the Fermi level, and states are counted down to −12 eV, or −17 for Ta 5d and Mo 4d. A shell may have gaps between its marks, so its centre is a mean and needn't be a level. Weight in a distant band can pull a mark far out, and the centre too.", "Densities of states are of both spins, and are converged to about 5%, except beside narrow peaks and in dips. Those at the Fermi level are averaged over about 0.1 eV, so beside a steep edge they take in its tail.", "The rest of the states lies in shells that aren't named, such as most elements' outer s, or in no orbital, as between the atoms. Most metals' empty p shells aren't projected on, so their neighbours' counts and shares take in part of that weight.", "These states are calculated without spin–orbit coupling, which would split Pt 5d and Ta 5d."], "caution": "The crystal's structure or ground state is in some doubt; see the notes after the results.", "structure": {"cell": {"a": 3.898, "c": 8.228}, "sites": [["Ta", "2a", 0, 0, 0], ["Mo", "2b", 0, 0, 0.5], ["Pt", "4d", 0, 0.5, 0.25]], "relaxed_in": "r²SCAN", "starting_structure": "a calculated one from the Alexandria database"}, "values": {"filled_shells": {"Ta 5d": {"electrons_per_atom": 3.9, "centre_eV": -3.09, "lower_mark_eV": -6.3, "upper_mark_eV": -0.8}, "Mo 4d": {"electrons_per_atom": 5.3, "centre_eV": -2.67, "lower_mark_eV": -6.1, "upper_mark_eV": -0.5}, "Pt 5d": {"electrons_per_atom": 8.8, "centre_eV": -4.44, "lower_mark_eV": -6.4, "upper_mark_eV": -2.1}}, "states_at_the_fermi_level_per_eV_per_atom": 0.68, "mean_states_per_eV_per_atom_in_ranges_from_the_fermi_level": {"−1.5 to 0 eV": 0.67, "−0.3 to 0 eV": 0.59, "0 to 0.3 eV": 0.72, "0 to 1.5 eV": 0.74}, "shares_at_the_fermi_level_percent": {"Mo 4d": 43, "Pt 5d": 34, "Ta 5d": 15, "the rest": 8}, "states_at_the_fermi_level_per_eV_per_atom_of_its_element": {"Ta 5d": 0.4, "Mo 4d": 1.17, "Pt 5d": 0.47}}, "ground_state": {"method": "r²SCAN", "program": "our DFT code", "energy_above_hull_meV_per_atom": 77, "magnetic_order": "ferromagnetic", "kind_of_order_is_decided_in_this_method": false}, "notes_on_the_results": {"notes": ["Within 1.5 eV of the Fermi level the density of states, per eV and atom and averaged over about 0.1 eV, is highest (1.03) at +1.15 eV. It stays above half of that from −0.23 to +1.48 eV. Within 1.5 eV of the Fermi level it is lowest (0.46) at the upper end of that range.", "The remaining notes are on the crystal's structure and ground state.", "The magnetic order is undecided, since the lowest states are too close to rank with confidence. DFT often gives a metal weak moments that the real one lacks, so this one's may not be real."]}, "run_times": {"this_property": ["Our DFT code, r²SCAN single point with density of states (4 atoms, 10×10×10 k-mesh, 19×19×19 k-mesh for the density of states, spin-polarised): 21 s on 16 vCPUs (Intel Xeon)."]}}